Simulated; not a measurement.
{"formula": "TiS2", "space_group": "R-3m", "property": "one free layer's structure and bands, and the energy to peel it off the crystal", "method": {"name": "r²SCAN+rVV10, with HSE06 for the gap that is marked so", "program": "dft", "known_error": "In our tests its exfoliation energies lay within the wide scatter of measurements for three crystals and 35% under the one measurement for a fourth, the gaps of 11 monolayers were on average a fifth narrower than tunnelling spectra give on a substrate (which itself narrows them), and the ionisation energies of three dichalcogenides were within 0.15 eV of the usual values on a substrate, so that with the narrow gaps their affinities came out 0.4 to 0.6 eV too large, while wide-gap BN's ionisation energy was 1.5 eV too small. Those tests were all without HSE06."}, "notes": ["The layer's values leave out spin–orbit coupling.", "The shortest contact between the crystal's layers is S–S.", "The layer was relaxed with about 14 Å of vacuum between its images, keeping its symmetry, and wasn't tested for distortions or unstable vibrations. Its cell is converged to about 0.3% by its stress, with any steps made between relaxations in fixed cells.", "The space group and the ground state are the bulk crystal's, as are the sizes of the errors in the later notes, though their warnings about the method hold for the layer too."], "caution": "Some of these results are doubtful; see the notes after them.", "values": {"exfoliation_energy_meV_per_Å2": 13.1, "exfoliation_energy_meV_per_atom": 44, "exfoliation_energy_from_a_better_stacking_meV_per_Å2": 21.1, "layer_band_gap_eV": 0.29, "layer_gap_is_direct": false, "layer_least_direct_gap_eV": 0.62, "layer_valence_top_at": "Γ", "layer_conduction_bottom_at": "M", "layer_band_gap_hse06_eV": 0.78, "layer_ionisation_energy_eV": 6.08, "layer_electron_affinity_eV": 5.79, "layer_magnetic_order": "none", "layer_thickness_between_outermost_nuclei_Å": 2.81, "layer_strain_when_freed_percent": 0.0, "layer_spacing_in_the_crystal_Å": 6.3, "shortest_contact_between_layers_Å": 3.49}, "structure": {"free_layer": {"layer_group_in_its_standard_setting": "p-3m1", "cell": {"a": 3.41, "b": 3.41, "gamma": 120.0}, "columns": ["element", "x", "y", "height_Å"], "atoms": [["Ti", 0.0, 0.0, 0.0], ["S", 0.6667, 0.3333, -1.406], ["S", 0.3333, 0.6667, 1.406]], "relaxed_in": "r²SCAN+rVV10"}, "bulk_crystal": {"cell": {"a": 3.41, "c": 18.91}, "sites": [["Ti", "3a", 0, 0, 0], ["S", "6c", 0, 0, 0.4076]], "relaxed_in": "r²SCAN+rVV10", "starting_structure": "a calculated one from the Materials Project"}}, "ground_state": {"method": "r²SCAN+rVV10", "program": "dft", "energy_above_hull_meV_per_atom": 27, "magnetic_order": "none"}, "notes_on_the_results": {"notes": ["By an estimate from runs of rigid layers, the crystal would gain 8.0 meV/Å² by sliding its layers to another stacking.", "Where the edges lie is less sure than the gap, since other valleys may come close.", "In HSE06, by the DFT code, at the same positions and without spin–orbit coupling, the layer's gap is 0.78 eV, indirect by 0.39 eV. The crystal's gap in HSE06 is 0.65 eV.", "The remaining notes are on the crystal's structure and ground state.", "The crystal's relaxation moved far from the starting structure.", "The crystal lies 27 meV per atom above another structure of this formula, one from the Materials Project in space group P-3m1.", "In r²SCAN+rVV10, a gap as narrow as this crystal's is often half the real one, or less."]}, "run_times": {"this_property": ["r²SCAN+rVV10 single point, 24 runs (3 atoms): from 3 s to 8 s (both of those: 486 k-points) on 4 vCPUs (AMD EPYC), summing to 2.3 min.", "r²SCAN+rVV10 relaxation in a fixed cell, 2 runs (3 atoms, 81 k-points, cell with vacuum): 9 s (3 steps) and 9 s (4 steps) on 4 vCPUs (AMD EPYC).", "r²SCAN+rVV10 single point with band energies, 2 runs (3 atoms, 81 k-points, cell with vacuum): 5 s (bands at 22 k-points) and 7 s (bands at 103 k-points) on 4 vCPUs (AMD EPYC).", "HSE06 single point with band energies, 2 runs (3 atoms): 12 s (256 k-points, bands at 1 k-point) and 23 s (144 k-points, bands at 2 k-points) on 16 vCPUs (AMD EPYC).", "HSE06 single point, 2 runs (3 atoms): 9 s (256 k-points) and 18 s (144 k-points) on 16 vCPUs (AMD EPYC).", "Together these used 28 vCPU-minutes."]}}